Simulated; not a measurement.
{"formula": "Bi2ZnFeO6", "space_group": "P4mm", "property": "orbital make-up of the electronic states", "method": {"name": "r²SCAN+U (U = 2.5 eV on Fe), with Löwdin's projections of the states", "program": "our DFT code", "known_error": "In our tests on eleven compounds of Cr to Ni, VASP's U, which acts on other orbitals than our DFT code's, gave the d states 1 to 9 points more of the valence edge, in one made the lowest empty state another band's, and moved the d states' centre up by up to 0.4 eV and the anion's p down by up to 0.6 in the five where those were compared, while another choice of orbitals often changes a share by 10 to 60% of itself."}, "notes": ["Our DFT code projects the states on free atoms' orbitals, made orthogonal by Löwdin's method, and our own script averages over energy, so counts and shares are approximate.", "A shell's centre is the mean energy of the middle 80% of its filled states, over all its element's atoms, and its marks are the means around their 10% and 90% points. Its count includes its share of the bonds, so a formally empty shell has one too.", "What a shell has below the lowest energy that is counted, as in the 2s bands of N, O and F, is left out, so its count can be short.", "In our tests against measurement (in arXiv:1505.05245 and arXiv:2007.11150), r²SCAN put the d states of Zn and Cd 1.6 to 3.2 eV too high.", "Energies are from the Fermi level, and states are counted down to −12 eV, or −17 for Bi 6s and Zn 3d. A shell may have gaps between its marks, so its centre is a mean and needn't be a level. Weight in a distant band can pull a mark far out, and the centre too.", "The U lowers the filled states of the shell that it acts on and raises the empty ones, so these figures depend on its size.", "Densities of states are of both spins, and are converged to about 5%, except beside narrow peaks and in dips. Those at the Fermi level are averaged over about 0.1 eV, so beside a steep edge they take in its tail.", "The rest of the states lies in shells that aren't named, such as most elements' outer s, or in no orbital, as between the atoms. Most metals' empty p shells aren't projected on, so their neighbours' counts and shares take in part of that weight.", "These states are calculated without spin–orbit coupling, which would split Bi 6p.", "The remaining notes are on the crystal's structure and ground state.", "r²SCAN+U can choose the wrong magnetic order, or give one to a crystal that really has none."], "caution": "The crystal's structure or ground state is in some doubt; see the notes after the results.", "structure": {"cell": {"a": 5.205, "c": 4.771}, "sites": [["Bi", "2c", 0.5, 0, 0], ["Zn", "1a", 0, 0, 0.4616], ["Fe", "1b", 0.5, 0.5, 0.4149], ["O", "1a", 0, 0, 0.858], ["O", "1b", 0.5, 0.5, 0.8047], ["O", "4d", 0.2561, 0.2561, 0.2935]], "relaxed_in": "r²SCAN+U (U = 2.5 eV on Fe)", "starting_structure": "a calculated one from the Alexandria database"}, "values": {"filled_shells": {"Bi 6s": {"electrons_per_atom": 1.8, "centre_eV": -8.83, "lower_mark_eV": -10.2, "upper_mark_eV": -1.9}, "Bi 6p": {"electrons_per_atom": 1.3, "centre_eV": -3.8, "lower_mark_eV": -6.1, "upper_mark_eV": -1.7}, "Zn 3d": {"electrons_per_atom": 9.9, "centre_eV": -4.88, "lower_mark_eV": -5.9, "upper_mark_eV": -2.6}, "Fe 3d": {"electrons_per_atom": 5.7, "centre_eV": -5.57, "lower_mark_eV": -7.1, "upper_mark_eV": -1.8}, "O 2p": {"electrons_per_atom": 5.0, "centre_eV": -2.98, "lower_mark_eV": -6.3, "upper_mark_eV": -0.8}}, "states_at_the_fermi_level_per_eV_per_atom": 0.064, "mean_states_per_eV_per_atom_in_ranges_from_the_fermi_level": {"−1.5 to 0 eV": 0.66, "−0.3 to 0 eV": 0.092, "0 to 0.3 eV": 0.082, "0 to 1.5 eV": 0.067}, "shares_at_the_fermi_level_percent": {"O 2p": 76, "Bi 6s": 11, "Fe 3d": 7, "Zn 3d": 2, "Bi 6p": 2, "the rest": 3}, "states_at_the_fermi_level_per_eV_per_atom_of_its_element": {"Bi 6s": 0.036, "Bi 6p": 0.005, "Zn 3d": 0.011, "Fe 3d": 0.042, "O 2p": 0.082}}, "ground_state": {"method": "r²SCAN+U", "program": "our DFT code", "energy_above_hull_meV_per_atom": 101, "magnetic_order": "antiferromagnetic"}, "notes_on_the_results": {"notes": ["Within 1.5 eV of the Fermi level the density of states, per eV and atom and averaged over about 0.1 eV, is highest (1.08) at −1.10 eV. It stays above half of that from −2.93 to −0.38 eV, which reaches beyond those 1.5 eV. Within 1.5 eV of the Fermi level it is lowest (0.000) at the upper end of that range.", "The remaining notes are on the crystal's structure and ground state.", "The Fe ions lie on a symmetry axis and, by a rough count from the net moment, may have their d level partly filled, and no run started from a Jahn–Teller distortion that alternates from ion to ion. So r²SCAN+U could have missed a gap that needs such a distortion, or an order of the orbitals or charges.", "The electrons with a U may settle in several states, and this is the lowest that a search found in this cell.", "The crystal comes out as a metal with its U, which suits insulators: a U favours moments, and an order of charges or orbitals that would open a gap can be missed."]}, "run_times": {"this_property": ["Our DFT code, r²SCAN+U single point with density of states (20 atoms, 196 k-points, 1,183-point k-mesh for the density of states, spin-polarised): 2.1 min on 16 vCPUs (Intel Xeon)."]}}